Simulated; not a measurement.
{"what": "Modifying a surface, as before an etch: added HF, on β-Si₃N₄(10-10) with 4.5 NH₂ and 4.5 NH per nm²", "coverage": "1 HF molecule in the cell, which is 0.8 per nm², or 1/6 for each (1×1) cell of the unreconstructed face", "series": "The coverage changes, through 1, 2, 4, 6 and 8 in the cell.", "method": "Plane-wave PAW DFT in our DFT code, with a smooth cutoff centred on 570 eV, a Γ-centred 2×2 mesh, a dipole correction, and Gaussian smearing of 0.02 eV, extrapolated to zero. Slabs and gases were relaxed in r²SCAN+rVV10. RPBE, rev-vdW-DF2 and HSE06 are single points on the r²SCAN+rVV10 structures and lattice, and of those only rev-vdW-DF2 has dispersion. The cell keeps the untreated lattice, so a modified layer can be strained. Energies have no zero-point, thermal or spin–orbit terms, and none is a barrier. Each slab's energy had a search for lower electronic states, spin-polarised ones included (a lighter one in HSE06). Each gas is the lowest of a few shapes, in each functional's own lowest spin, which needn't be the measured ground state.", "starting_surface": "H₃₀N₅₄Si₃₆, over 132.4 Å². The slab was cut from the bulk crystal, with six planes of Si. Its lowest layers are held at the bulk's places, and their cut bonds are capped with H. Its top was annealed with the learned potential PET-MAD-S 1.6, and r²SCAN+rVV10 then chose among several forms.", "search": "Basin hopping with short anneals, on the learned potentials PET-MAD-XS and PET-MAD-S (1.6), which have no spin, tried 3,973 structures, with the added atoms on the surface, in its bonds and beneath it. The lowest structures at a neighbouring coverage (after a further search) and with other added elements were also tried here, first on a learned potential. The surface's own atoms could move, but none was added or lost. A structure didn't count if a molecule had come off (but for a hydride that hydrogen bonds hold), if two like added atoms had bonded, if one lay among the held atoms, or if it stood over 6 Å above the starting top. DFT calculated 15 of them and relaxed 9, with PET-MAD-S choosing the optimiser's steps. The lowest in this cell needn't be the real surface's form, nor one that it can reach.", "known_errors": "This surface's values haven't been checked against measurements. On elemental metals, r²SCAN+rVV10 overbound 14 measured adatoms by a mean 12% of their bonds (0.41 eV), and RPBE erred by 5%. Against nine measured enthalpies of reactions among main-group gases, the bare electronic energies were off by a mean 2% (0.16 eV) in r²SCAN+rVV10, 8% in RPBE, 5% in rev-vdW-DF2 and 2% in HSE06. Against four of tungsten's fluorides, which also lack spin–orbit coupling, r²SCAN+rVV10 overbound by a mean 7% (0.9 eV). Removal energies haven't been checked against measurements, and aren't etch rates. They can jump by several eV between coverages, with how well the hole heals. Of about 1,600 whose remaining atoms another calculation also reached, a fifth were over 10% lower with the rest in its lowest known form. RPBE's removal energies can be far below the others'. In one test each on Si, TiN and HfO₂, relaxing the slabs in RPBE at its own volume raised them by 1, 5 and 19% (up to 0.65 eV), which closed under a fifth of that difference. A second search, twice as hard and from another seed, ended over 0.05 eV a cell above or below the first in 3 of 78 plain overlayers, and in 33 of 76 rebuilt layers. Those 33 differed by a median 3% of the mean reaction energy (0.04 eV), and four by over 10%. On the same structures and one k-point, VASP differed from our DFT code by a mean 0.7% in both 173 reaction energies (0.01 eV) and 100 removal energies (0.03 eV).", "lowest_structure_in_r²SCAN+rVV10": "The added atoms lie on the surface, and break none of its back bonds. Still whole: 0 of the 1 HF. Formed, and still on the surface: 1 NH₃.", "reaction_energies_eV (negative is downhill)": [{"reaction": "HF(g) → HF(surface, split or whole)", "mean_from_the_starting_surface": {"r²SCAN+rVV10": -1.59, "RPBE": -1.31, "rev-vdW-DF2": -1.5, "HSE06": -1.4}, "methods_on_its_sign": "they agree"}], "taking_off_an_atom": {"about": "The energy to take one atom of the surface into the gas, alone or with ligands from within 5 Å. PET-MAD-S ranked up to 12 unlike atoms that have enough within that reach, mostly with only their own and the nearest others, and DFT relaxed what the easiest of those left behind. That had no further search, so each value is an upper bound on its reaction's energy in this cell. A lone atom was taken from a modified site. Bonds and moves are net changes, since a like atom can drop into the hole. Only these products were tried.", "from_this_surface": [{"leaves_as": "NH₃(g)", "its_unpaired_electrons_in_r²SCAN+rVV10": 0, "energy_eV": {"r²SCAN+rVV10": 0.43, "RPBE": 0.11, "rev-vdW-DF2": 0.43, "HSE06": 0.25}, "methods_on_the_sign": "they agree", "its_ligands": "It had 3 of its 3 ligands already.", "atoms_tried": 12, "largest_move_of_the_rest_Å": 1.05}]}, "the_modified_layer": {"about": "All in r²SCAN+rVV10, as means over each group. For the surface's own atoms, two numbers are the values before and after the modification. Bonds are judged by distance. A back bond joins two of the starting surface's atoms, other than H and terminal groups, and counts as broken once it's 25% longer or another atom has gone into it. ICOHP (more negative for a stronger covalent bond, and not a bond energy) and the bond order ICOBI come from our DFT code's own, still provisional projection, and compare only between bonds of the same elements. Bader's charges are left out where their basins are in doubt. Löwdin's depend on the projection, and show only trends.", "added_atoms": [{"atoms": "1 F, bonded to 1 Si", "height_over_those_Å": 1.61, "Bader_charge_e": -0.89, "Löwdin_charge_e": -0.51, "F–Si": {"length_Å": 1.622, "ICOHP_eV": -8.14, "ICOBI": 0.59}}, {"atoms": "1 H, bonded to 1 N", "height_over_those_Å": 0.57, "Bader_charge_e": 0.35, "Löwdin_charge_e": 0.32, "H–N": {"length_Å": 1.014, "ICOHP_eV": -8.79, "ICOBI": 0.9}}], "lowest_and_highest_added_atom_over_the_starting_top_Å": [-0.71, 0.59], "mean_distance_to_the_nearest_like_added_atom_Å": {"H": 11.56, "F": 11.56}, "the_surface's_atoms": [{"atoms": "1 N, bonded to 1 H of the added atoms", "rise_Å": 0.54, "Bader_charge_e": [-1.57, -1.12], "change_of_Löwdin_charge_e": 0.09}, {"atoms": "1 Si, bonded to 1 F of the added atoms", "rise_Å": -0.09, "Bader_charge_e": [3.21, 3.25], "change_of_Löwdin_charge_e": 0.12, "back_bonds_an_atom": {"before": 3.0, "kept": 3.0}, "kept_back_bonds": {"to": "N", "length_Å": [1.733, 1.707], "ICOHP_eV": [-8.15, -8.62], "ICOBI": [0.793, 0.836]}}], "broken_back_bonds_in_the_cell": 0, "held_by_hydrogen_bonds_alone": {"NH₃": 1}}, "levels_eV": {"about": "The edges are the highest filled and lowest empty levels on the mesh, from the vacuum over the top face. The whole slab's are often states of its untreated back, so the upper half's take only levels with a third or more of their weight above about the starting slab's middle, and can jump by 1 eV or more as a level crosses that share. They are a thin slab's, which may be surface states, and aren't the bulk's ionisation energy or electron affinity.", "edges": {"r²SCAN+rVV10": {"before": {"whole_slab": [-4.79, -0.71], "upper_half": [-4.79, -0.71]}, "after": {"whole_slab": [-4.56, -0.69], "upper_half": [-4.56, -0.69]}}, "HSE06": {"before": {"whole_slab": [-5.43, -0.76], "upper_half": [-5.43, -0.76]}, "after": {"whole_slab": [-5.22, -0.78], "upper_half": [-5.22, -0.78]}}}, "rise_of_the_vacuum_level_over_the_held_atoms'_potential": {"r²SCAN+rVV10": -0.12, "RPBE": -0.11, "rev-vdW-DF2": -0.12, "HSE06": -0.11}}, "other_structures": {"others_that_r²SCAN+rVV10_relaxed_to_within_0.01_to_0.2_eV_a_cell": 5, "some_with_other_sites_or_bonds (which needn't be the next lowest)": [{"r²SCAN+rVV10_energy_above_this_one_eV_a_cell": 0.75, "added_atoms": "1 F bonded to 1 Si; 1 H bonded to 1 N. Broken bonds of the surface's own: 1."}]}, "structure": {"about": "Relaxed in r²SCAN+rVV10, in Cartesian Å, and without its 60 deepest atoms.", "cell": [[11.558, 0.0, 0.0], [-1.572, 11.451, 0.0], [0.0, 0.0, 29.0]], "added": ["H 4.61 0.78 11.66", "F 3.42 7.17 10.36"], "others": ["H 4.20 11.11 11.58", "H 6.02 5.85 11.11", "H 10.69 1.84 11.09", "N 4.97 0.02 11.09", "H -0.20 11.33 11.09", "H 2.69 10.73 11.08", "H 8.53 3.78 11.08", "H 0.47 9.24 11.03", "H 1.88 8.35 10.99", "H 9.74 11.08 10.96", "H 6.91 3.55 10.95", "H 9.08 1.55 10.93", "H 4.58 5.14 10.87", "N 1.38 9.13 10.60", "N 7.82 3.26 10.58", "N 10.00 1.31 10.57", "N -0.91 10.84 10.56", "N 5.53 5.16 10.54", "H 1.92 3.21 9.27", "H 4.34 1.10 9.24", "H 4.38 11.14 9.23", "H -0.62 5.44 9.20", "H 8.68 7.42 9.16", "H 6.47 9.35 9.14", "Si 1.33 9.22 8.87", "Si 7.89 3.49 8.86", "Si -0.86 11.11 8.86", "Si 10.08 1.58 8.86", "Si 5.68 5.39 8.83", "Si 3.52 7.32 8.75", "N 0.77 10.79 8.39", "N 0.15 1.25 8.39", "N 7.32 5.08 8.39", "N 9.52 3.16 8.39", "N 2.96 8.88 8.37", "N 5.14 6.97 8.35", "N 6.97 9.07 8.31", "N 9.15 7.16 8.30", "N 4.77 10.97 8.30", "N 4.16 1.42 8.29", "N -0.23 5.26 8.29", "N 1.96 3.34 8.27", "N 6.82 2.32 8.16", "N 0.28 8.05 8.15", "N 9.02 0.41 8.14", "N 9.64 9.95 8.14", "N 4.63 4.22 8.13", "N 2.46 6.13 8.13", "Si 7.37 0.74 7.68", "Si 10.19 8.37 7.67", "Si 5.19 2.63 7.67", "Si 8.00 10.28 7.67", "Si 0.81 6.47 7.67", "Si 3.00 4.54 7.66", "Si 8.23 6.10 7.32", "Si 10.41 4.19 7.32", "Si 3.23 0.37 7.31", "Si 1.04 2.27 7.31", "Si 3.85 9.93 7.30", "Si 6.05 8.02 7.30"]}, "run_times": ["r²SCAN+rVV10 relaxation of the starting surface in our DFT code, with other functionals' single points (120 atoms): 302 s on 16 vCPUs (AMD EPYC).", "r²SCAN+rVV10 relaxations of a gas in our DFT code, with other functionals' single points, 2 runs (2 to 4 atoms): 56 to 1,851 s each on 8 vCPUs (AMD EPYC).", "relaxations with the treatment undone, on the learned potential PET-MAD-S (1.6): 32 s on 16 vCPUs (AMD EPYC 9755).", "HSE06 single points in our DFT code, from r²SCAN+rVV10's states, 2 runs (120 to 122 atoms): 30 to 45 s each on one H100.", "basin hopping on the learned potentials PET-MAD-XS and PET-MAD-S (1.6), 3 runs (122 atoms): 1,514 to 1,937 s each on 16 vCPUs (AMD EPYC).", "r²SCAN+rVV10 relaxations of a coverage's candidates in our DFT code, with other functionals' single points (122 atoms): 2,880 s on 16 vCPUs (Intel Xeon).", "relaxations with a learned potential, and not DFT, 2 runs (122 atoms): 2 to 3 s each on one shared H100.", "r²SCAN+rVV10 relaxations of the surfaces that products leave behind, in our DFT code, with other functionals' single points (118 atoms): 1,207 s on 16 vCPUs (Intel Xeon)."]}